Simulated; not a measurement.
{"formula": "K2MgSnS4", "space_group": "I-4", "property": "refractive index and optical absorption", "method": {"name": "r²SCAN+rVV10 by independent particles, moved to HSE06's gap, without excitons, local fields, phonons or spin–orbit coupling", "program": "dft", "known_error": "In our tests on 54 crystals with direct gaps over 1.2 eV, it missed the refractive index measured below the gap by 3% on average, while Abbe numbers were about a quarter too high, and absorption near the edge was often only half the measured."}, "notes": ["The onsets share the error of HSE06's gap. In our tests on 150 semiconductors to which it gave 1 to 4 eV, HSE06 missed the measured gap by 0.3 eV on average, and was up to about 1 eV too narrow in ionic ones.", "The remaining notes are on the crystal's structure and ground state.", "The gap in r²SCAN+rVV10 is typically 20 to 30% too narrow, by our tests."], "structure": {"cell": {"a": 7.193, "c": 8.438}, "sites": [["K", "2a", 0, 0, 0], ["K", "2c", 0, 0.5, 0.25], ["Mg", "2b", 0, 0, 0.5], ["Sn", "2d", 0, 0.5, 0.75], ["S", "8g", 0.1684, 0.2648, 0.6082]], "relaxed_in": "r²SCAN+rVV10", "starting_structure": "a calculated one, made by putting other elements into a structure from the Materials Project or the Crystallography Open Database and relaxing it with the learned potential PET-OMat"}, "values": {"refractive_index_at_long_wavelengths": 2.03, "electronic_permittivity": 4.12, "refractive_index_at_589_nm": 2.11, "refractive_index_at_589_nm_by_polarisation": {"across c": 2.15, "along c": 2.05}, "birefringence_at_long_wavelengths": 0.095, "birefringence_at_589_nm": 0.103, "abbe_number": 16, "onset_of_direct_absorption_at_1_per_μm_eV": 3.65, "onset_above_band_gap_eV": 0.07, "onset_of_direct_absorption_at_10_per_μm_eV": 4.17, "direct_absorption_at_589_nm_per_μm": 0, "efficiency_of_an_ideal_solar_cell_0.5_μm_thick_by_direct_absorption_percent": 0.7}, "ground_state": {"method": "r²SCAN+rVV10", "program": "dft", "energy_above_hull_meV_per_atom": 15, "magnetic_order": "none"}, "notes_on_the_results": {"notes": ["Every transition is moved up by 0.58 eV, which makes the least direct gap 3.58 eV, as in HSE06. That is also its band gap.", "The transition across r²SCAN+rVV10's least direct gap, at Γ, is allowed: its Kane energy 2|p|²/m is 1.99 eV, as a mean over polarisations (0.00 across c and 6.0 along c).", "Some polarisation reaches 1 per μm at 3.59 eV, and at 3.96 eV all of them do, a spread of 0.38 eV. By axis, it is first reached at 3.96 eV across c and 3.59 eV along c.", "Up to 11 eV, the mean ε₂, smoothed by 0.1 eV, has peaks of 5.1 at 4.5 eV, 5.9 at 6.0 eV, 7.5 at 6.5 eV and 5.8 at 8.2 eV."]}, "run_times": {"this_property": ["HSE06 single point with band energies (8 atoms, 4×4×4 k-mesh, bands at 1 k-point): 7 s on 16 vCPUs (AMD EPYC).", "r²SCAN+rVV10 single point with independent-particle optics (8 atoms, 72 k-points, 36-point k-mesh for the optics, 73 bands, k·p interpolation between the k-points): 42 s on 4 vCPUs (AMD EPYC).", "r²SCAN+rVV10 single point with independent-particle optics (8 atoms, 72 k-points, 1 k-point for the optics, 18 empty bands): 31 s on 4 vCPUs (AMD EPYC).", "Together these used 6.7 vCPU-minutes."]}}